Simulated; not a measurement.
{"formula": "YScO2(O2)", "space_group": "Cm", "property": "point defect", "of": {"defect": "O vacancy", "site": ["O", "2a", 0.3278, 0, 0.0969]}, "method": {"name": "r²SCAN supercell at one k-point, searched from several starting structures in PBEsol, corrected for its size, and set against HSE06's band edges", "program": "VASP 6.6.1, with our DFT code for the band edges and the permittivity, and pydefect 0.10.1 for the correction", "known_error": "Seven anion vacancies' levels were 0.6 eV from measured ones on average; formation energies were 0.5 eV off for Schottky and Frenkel pairs, nearly all in halides, and a like calculation of neutral oxygen vacancies was 0.8 eV off."}, "notes": ["The remaining notes are on the crystal's structure and ground state.", "The gap in r²SCAN is typically 20 to 30% too narrow, by our tests."], "caution": "Some of these results are doubtful; see the notes after them.", "structure": {"cell": {"a": 6.687, "b": 3.558, "c": 5.945, "beta": 96.06}, "sites": [["Y", "2a", 0, 0, 0], ["Sc", "2a", 0.3608, 0, 0.4551], ["O", "2a", 0.038, 0, 0.3874], ["O", "2a", 0.3278, 0, 0.0969], ["O", "2a", 0.5855, 0, 0.7637], ["O", "2a", 0.7762, 0, 0.6639]], "relaxed_in": "r²SCAN", "starting_structure": "a calculated one from the Alexandria database"}, "values": {"host_band_gap_eV": 5.45, "stable_charges": [0, -1, -2], "transition_levels": [{"charges": "0/-1", "above_valence_band_eV": 2.56, "below_conduction_band_eV": 2.89}, {"charges": "-1/-2", "above_valence_band_eV": 2.56, "below_conduction_band_eV": 2.89}], "formation_energy_with_fermi_level_at_valence_band_top_eV": {"+2": 0.76, "0": 0.44, "-1": 3.0, "-2": 5.56}, "formation_energy_with_fermi_level_in_mid_gap_eV": 0.11, "growth_for_these_energies": {"chemical_potentials_from_elements_at_0_K_eV": {"O": 0.0}, "in_equilibrium_with": ["the phases into which the crystal would decompose, in its place"]}, "unpaired_electrons": {"0": 0, "-1": 1, "-2": 0}, "capture_of_a_carrier": {"charge_before": -1, "captures": "electron", "zero_phonon_line_eV": 2.89, "relaxation_energy_eV": 1.05, "mean_phonon_energy_meV": null, "huang_rhys_factor": null, "classical_barrier_to_nonradiative_capture_eV": null, "emission_peak_if_radiative_eV": 1.84, "emission_width_at_300_K_eV": 0.66}}, "ground_state": {"method": "r²SCAN", "program": "our DFT code", "energy_above_hull_meV_per_atom": 76, "magnetic_order": "none"}, "notes_on_the_results": {"notes": ["Charges from +2 to −2 were calculated, in a supercell of 78 atoms whose images lie 9.8 Å apart. There, at one mean-value k-point, away from Γ, VASP relaxed 15 defect structures with PBEsol, and then, with r²SCAN, the best at each charge that the defect held. A relaxation stops, often at its first step in the second functional, once it is predicted to gain under 4 meV more in the first or 8 meV in the second, and that gain is counted. One that runs out of steps may have up to 50 meV left. The size correction (after Kumagai and Oba) uses a static permittivity of 11.9 to 13.9 by axis. Of three sites it is on the one that is lowest at a charge of 0, by 0.00 and 0.44 eV in PBEsol. Its other charges were started only there, and on another site its levels may differ. Of the four sites that O has, only three were calculated.", "Aligned by the mean electrostatic potential, HSE06's valence-band top lies 0.82 eV below r²SCAN's, and its conduction-band bottom 0.52 eV above r²SCAN's, whose gap is 4.11 eV with the supercell's settings. Unless it is said below, a deep level stays put while those edges move, so its depth changes by that edge's shift.", "No positive state was found to be stable in the gap (though the crossing (+2/0) lies only 0.16 eV inside the valence band).", "At a charge of 0, one O atom nearby moves 2.8 Å, into the empty site (so that the vacancy is then on that atom's site), and then has 1 Sc at 2.11 Å and 3 Y at 2.19 to 2.24 Å. At a charge of −1, with one unpaired electron and 85% of the atoms' spin on two O, one O atom nearby moves 2.8 Å, into the empty site (so that the vacancy is then on that atom's site), and then has 1 Sc at 2.10 Å and 3 Y at 2.18 to 2.23 Å. At a charge of −2, one O atom nearby moves 2.9 Å, into the empty site (so that the vacancy is then on that atom's site), and then has 3 Y at 2.18 to 2.25 Å, 1 Sc at 2.18 Å and 1 O at 2.64 Å, while one other O atom moves 2.2 Å towards the site.", "At a charge of +2 it or the atoms near it can rearrange, but the best such structure that was found misses being stable by 0.32 eV where it comes nearest: its nearest Sc (at first 2.12 Å away) moves about 0.2 Å outwards, and its 3 nearest Y (at first 2.22 Å away) move about 0.2 Å outwards.", "By these energies the crystal can't form from O₂ at 1000 K and 1 bar (−1.10 eV for O), so, of the growths that its competing phases allow, the one that needs the least of that gas is taken, whether or not it is the best. These energies put the crystal 71 meV per atom above its competing phases of other formulas, so it is taken as level with them, which narrows the chemical potentials' range or fixes them.", "At a charge of −1 the defect can capture an electron from the conduction-band bottom, which frees 2.89 eV. The atoms then rearrange, by 11.2 amu^½ Å in mass-weighted distance, and give 1.05 eV to phonons, so the emission peaks at 1.84 eV. An atom moves by 1.5 Å or more, so that distance is too long if a like site lies nearer. By the forces that set off that motion, the phonons' mean energy is 62 meV, and so the Huang–Rhys factor is 17. That makes the band 0.60 eV wide at half its height in the cold, and 0.66 eV at 300 K. The two states' parabolas cross 0.81 eV up, which is the classical barrier to capture without light. Any error in HSE06's gap passes into these energies. One pair of parabolas doesn't describe so long a move, so the phonons' energy, the Huang–Rhys factor and the barrier can't be trusted. The electron is taken from its band's edge, though by this method it first traps itself in this crystal, by 2.49 eV, which would lower the zero-phonon line by as much. In our tests in GaN, this method's emission peaks were 0.15 to 0.9 eV too low.", "With the Fermi level less than 2.67 eV below the conduction-band bottom its energy is below zero, so it would form until it had pushed the Fermi level back. No growth is in equilibrium with so unstable a crystal. Its own atoms' chemical potentials are on average 0.07 eV higher than those that are used, and one element's may be many times that, which would shift the formation energies, but not the levels.", "The charge −1 is stable by only 0.01 eV, which is within this method's error, so it may not be stable at all. At a charge of 0, −1 and −2 the vacancy has moved from the site that is named to a neighbouring one, which may be of another kind. Only the nearest neighbours are listed, so longer bonds may be left out. HSE06 often makes so wide a gap too narrow, by a few tenths of an eV or, in the widest, by over 2 eV, so levels may lie further from one edge or both than is given, and one just inside the true gap may be missed. The edges' error also passes into the formation energies of charged states, and of those with a shallow or localised carrier."]}, "run_times": {"this_property": ["Our DFT code, r²SCAN single point (6 atoms, 128 k-points): 7 s on 4 vCPUs (Intel Xeon 6975P-C).", "Our DFT code, HSE06 single point with band energies (6 atoms, 100 k-points, bands at 5 k-points): 29 s on 16 vCPUs (AMD EPYC).", "Our DFT code, r²SCAN single point with band energies (6 atoms, 288 k-points, bands at 4 k-points): 7 s on 4 vCPUs (AMD EPYC).", "Our DFT code, r²SCAN DFPT Γ-point phonons, permittivity and Born charges with their ground state (6 atoms, 128 k-points, further k-points of its own for the field's response): 10 s on 16 vCPUs (AMD EPYC).", "pydefect, finite-size charge corrections, 17 runs: 2 to 4 s each on 4 vCPUs (AMD EPYC), summing to 43 s.", "Its runs, timed or not, include those on the perfect crystal, and any on an element, but not those behind its hull of competing phases."]}}